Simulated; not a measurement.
{"property": "core-level binding energies and their shifts (XPS)", "surface": "bare monoclinic HfO₂(-111)", "species": "H2O2 (hydrogen peroxide), adsorbed whole. 1 of its O is bonded to 1 Hf of the surface. It donates 2 hydrogen bonds.", "structure_from": "r²SCAN+rVV10 in our DFT code relaxed it, after a search with a learned potential. It's the lowest structure found in which the adsorbate stays whole, but the search also met a lower product of a reaction. In that functional it lies at -1.59 eV from the clean slab and the free adsorbate.", "series": ["Core levels after adsorption of oxidants on bare monoclinic HfO₂(-111), changing the oxidant", "Core levels after adsorption of H2O2 on bare oxides, changing the oxide", "Core levels after adsorption of H2O2 on monoclinic HfO₂(-111), changing how the surface is ended"], "slab": "The slab was cut from the bulk crystal, with 3 trilayers, of which the lowest is held. Its back is bare and relaxed. Here its cell has 74 O, 36 Hf and 2 H in all, on 1.31 nm², which makes 0.76 of the added species per nm².", "definition": "A binding energy is the energy that takes one electron out of that atom's core shell, with the other electrons relaxed and the nuclei held, as in the main line of an X-ray photoelectron spectrum (XPS). It counts from the clean face's vacuum level, with the substrate's own lines held where they are on the clean face, as spectra are aligned in practice. A measured spectrum counts from the sample's Fermi level, and so lies several eV lower, so it's the distances between the lines here, the substrate's included, that compare with one. A shift is this line less the other, so that a positive one is a higher binding energy. Its initial-state part is the change in the depth of the shell's Kohn–Sham level without a hole, and its final-state part is the rest, which is negative where the hole is better screened. Satellites, multiplets and vibrations are left out.", "method": "Plane-wave PAW DFT in VASP 6.6.1, in r²SCAN, HSE06 and PBEsol, all on that one structure, with a cutoff of 450 eV, real-space projectors, Gaussian smearing of 0.05 eV, the Γ point, and the Coulomb kernel cut off across the vacuum. The PAW files are O, Hf_sv_GW and H. Each energy is the difference of two self-consistent total energies, with and without the hole (ΔSCF). The hole is spherical and has no spin, and the rest of the core is frozen. The runs have no spin. The electron leaves the slab. Our own classical correction turns the thin slab, with a hole in every cell, into a thick solid with one hole. It treats the hole as a charge in a layered dielectric (after Komsa and Pasquarello, Phys. Rev. Lett. 110, 095505, 2013), whose permittivity is the slab's own answer to a field in r²SCAN. With a hole the bands' fillings are held, with few or no empty bands, so VASP's warnings of too few bands and of their order are expected. The energy is minimised until a step gains under 3 meV, or for at most 16 steps (twice, if those still gain over 30), in PBEsol from the ground state's orbitals, and then in each other functional from the last one's. That aims at the state which grows out of the ground state, though where the hole pulls an empty level down, electrons can drift into it. Charges are Bader's, from critic2, and count the hole's own. They're only a rough guide to a shift, since a hole makes its atom's basin swell, and the border between two atoms of one element moves easily. So a species' gain of Bader electrons overstates what the hole draws from the slab, most of all where its atom is bonded to the surface. A bond here is a distance within about 0.4 Å of the sum of two covalent radii.", "scale": "The calculation gives only differences, so each functional is made to match one measured line of each element, which no shift depends on: O 1s at 539.9 eV in H2O gas (as given by Ozaki et al., 2016); Hf 4f7/2 at 14.2 eV from the Fermi level in hafnium (as given by the X-Ray Data Booklet), with HSE06 made to match r²SCAN on HfCl4 gas instead. ", "known_errors": "Our lab check was on OH, water and small molecules on oxides, half of them on TiO₂. r²SCAN missed 14 measured shifts between two lines of one element in one sample by 0.30 eV on average, or 11% of their mean size (HSE06 by 0.31 eV and PBEsol by 0.29 eV), and by 1.1 at most, and had the right sign in 14 of the 14 of 0.2 eV or more. It missed 4 distances between lines of unlike elements by 0.34 eV on average, or 0.16% (HSE06 by 0.26 eV and PBEsol by 0.53 eV), and by 0.5 at most. That met our own marks. It had no case like this one, with such a species on this sort of substrate, so these values' errors may be larger. A transition metal's own line in a compound is less sure: r²SCAN missed 6 measured shifts of Ti, Cr, Fe and Co between gases by 0.45 eV on average, or 18% (HSE06 by 0.30 eV). The scale of Hf is set in a metallic crystal, and carries over to other materials less well. On such scales r²SCAN's binding energies of gases were off from measurements by -0.1 to +0.1 eV for Sn, -1.2 to -0.3 eV for Ti, -1.1 to -0.3 eV for Cr, +0.3 to +0.4 eV for Fe and +0.2 to +0.9 eV for Co (at most 0.3%), and no other element was tested. A distance between such a line and another element's has that error too, and shifts between like compounds should be surer. On the molecules by which we chose the PAW files, r²SCAN's shifts differed on average from those of all-electron PySCF, whose whole core relaxes, by 0.03 eV for O (2%; 8 molecules; 0.05 eV in the final-state part alone) and 0.04 eV for Hf (2%; 3 molecules; 0.25 eV in the final-state part alone). In tests on a few insulators and semiconductors, a line moved by 0.03 eV on average and 0.16 at most with the holes twice as far apart, at the same coverage (21 holes, in PBEsol); by 0.03 eV on average and 0.10 at most with a thicker slab (9 holes, in PBEsol); by 0.01 eV on average and 0.08 at most with a finer k-mesh (15 holes, in PBEsol); by 0.03 eV on average and 0.13 at most with a cutoff of 600 eV and exact projectors (9 holes, in r²SCAN). Between our thin slabs of one compound, the distance of the substrate's own lines from each other varies by up to about 0.4 eV (0.7 in SrTiO₃). No shift of a surface species from a free molecule was checked against measurements, and such a one also has the error of the face's vacuum level. The lines are for this coverage, and include the field of the species in the other cells. In three PBEsol tests outside metals, a quarter of the coverage moved a line by 0.14 to 0.37 eV, or 14 to 27% of the species' change to the vacuum level. A line also depends on its structure: bonds 0.02 Å shorter moved one molecule's Hf 4f by 0.22 eV.", "substrate": {"about": "Its own lines are of a hole on one atom near the clean slab's middle, which is only 4 Å under its outermost atoms, moved by their initial-state shifts to the mean of that element's atoms there.", "binding_energy_eV": {"Hf 4f7/2": {"r²SCAN": 21.57, "HSE06": 21.54, "PBEsol": 21.24}, "O 1s": {"r²SCAN": 535.48, "HSE06": 535.48, "PBEsol": 535.65}}, "standard_deviation_of_those_atoms'_levels_in_r²SCAN_eV": {"Hf": 0.1, "O": 0.33}, "electronic_permittivity_in_the_slab's_middle_in_r²SCAN": 4.5, "change_of_the_vacuum_level_from_the_clean_face's_in_r²SCAN_eV": 0.27}, "lines": [{"line": "O 1s", "atom": "O1", "which_is": "O in H2O2, bonded to H and O, and to Hf of the surface", "atoms_like_it_with_itself": 1, "bond_lengths_ang": {"H": [1.11], "O": [1.45], "surface Hf": [2.22]}, "hydrogen_bonds": ["donated to O, 1.37 Å from the H"], "height_over_the_clean_face's_outermost_heavy_atom_ang": 0.7, "doubt": "Its energy was slow to settle, probably as electrons drifted into a level that the hole pulls down. So every functional's value may include some or all of that transfer, and a measured line may be split, or lie higher. ", "binding_energy_eV": {"r²SCAN": 538.3, "HSE06": 538.34, "PBEsol": 538.38}, "shifts": [{"from": "the substrate's own line", "eV": {"r²SCAN": 2.82, "HSE06": 2.86, "PBEsol": 2.73}, "initial-state_part_in_r²SCAN_eV": 1.83, "final-state_part_in_r²SCAN_eV": 0.99}, {"from": "free H2O2's O bonded to H and O", "eV": {"r²SCAN": -2.57, "HSE06": -2.55, "PBEsol": -2.59}, "initial-state_part_in_r²SCAN_eV": 0.16, "final-state_part_in_r²SCAN_eV": -2.73}], "in_r²SCAN": {"bader_charge_without_and_with_the_hole_e": [-0.73, -0.41], "species'_gain_of_bader_electrons_with_the_hole": 0.31, "correction_for_the_hole's_images_already_included_eV": 2.4}}, {"line": "O 1s", "atom": "O2", "which_is": "O in H2O2, bonded to H and O", "atoms_like_it_with_itself": 1, "bond_lengths_ang": {"H": [0.99], "O": [1.45]}, "hydrogen_bonds": ["donated to O, 1.76 Å from the H"], "height_over_the_clean_face's_outermost_heavy_atom_ang": 1.6, "doubt": "Its energy was slow to settle, probably as electrons drifted into a level that the hole pulls down. So every functional's value may include some or all of that transfer, and a measured line may be split, or lie higher. ", "binding_energy_eV": {"r²SCAN": 538.14, "HSE06": 538.29, "PBEsol": 538.11}, "shifts": [{"from": "the substrate's own line", "eV": {"r²SCAN": 2.66, "HSE06": 2.81, "PBEsol": 2.46}, "initial-state_part_in_r²SCAN_eV": 1.48, "final-state_part_in_r²SCAN_eV": 1.18}, {"from": "free H2O2's O bonded to H and O", "eV": {"r²SCAN": -2.73, "HSE06": -2.6, "PBEsol": -2.86}, "initial-state_part_in_r²SCAN_eV": -0.19, "final-state_part_in_r²SCAN_eV": -2.54}], "in_r²SCAN": {"bader_charge_without_and_with_the_hole_e": [-0.63, -0.38], "species'_gain_of_bader_electrons_with_the_hole": 0.35, "correction_for_the_hole's_images_already_included_eV": 2.42}}, {"line": "Hf 4f7/2", "atom": "Hf3", "which_is": "surface Hf bonded to 6 O, and to O of the species", "atoms_like_it_with_itself": 1, "bond_lengths_ang": {"O": [2.08, 2.12, 2.12, 2.12, 2.17, 2.19], "species O": [2.22]}, "height_over_the_clean_face's_outermost_heavy_atom_ang": -1.3, "binding_energy_eV": {"r²SCAN": 21.59, "HSE06": 21.59, "PBEsol": 21.24}, "shifts": [{"from": "the substrate's own line", "eV": {"r²SCAN": 0.02, "HSE06": 0.06, "PBEsol": 0.0}, "initial-state_part_in_r²SCAN_eV": -0.08, "final-state_part_in_r²SCAN_eV": 0.1}], "in_r²SCAN": {"bader_charge_without_and_with_the_hole_e": [2.64, 2.77], "correction_for_the_hole's_images_already_included_eV": 2.17}}], "agreement_of_the_functionals": {"shifts_whose_sign_they_agree_on": 4, "shifts_whose_sign_they_disagree_on": 0, "other_shifts_within_0.1_eV_of_zero_in_one_or_more": 1, "their_mean_span": "0.17 eV, or 8% of the shifts' mean size"}, "clean_face's_top_atoms'_binding_energies_in_r²SCAN_eV": ["O bonded to 2 Hf, 0.0 Å deep: 534.35", "Hf bonded to 6 O, 1.4 Å deep: 21.67", "O bonded to 3 Hf, 0.5 Å deep: 535.17", "Hf bonded to 7 O, 1.4 Å deep: 21.33", "O bonded to 4 Hf, 2.2 Å deep: 535.37", "O bonded to 3 Hf, 1.0 Å deep: 535.04", "O bonded to 3 Hf, 2.5 Å deep: 535.28"], "structure": {"about": "In Å, with z along the outward normal. The atoms with lines are numbered, and the rest of the species and the slab's nearest atoms follow.", "cell_ang": [[11.87, 0.0, 0.0], [-4.945, 11.033, 0.0], [0.0, 0.0, 21.0]], "atoms": ["O1 0.00 0.00 0.00", "O2 1.09 -0.33 0.90", "Hf3 0.39 0.86 -2.01", "H -0.51 -0.96 -0.18", "H 1.83 0.04 0.37", "O -1.19 -2.05 -0.65", "O 2.39 0.47 -1.24", "O -1.60 0.30 -1.91", "O 1.60 2.42 -2.78", "O 0.85 -1.12 -2.60", "O -0.73 2.64 -1.72", "O 0.03 0.80 -4.17", "Hf -2.83 -1.33 -1.62", "Hf -0.15 -3.04 -2.13", "Hf 2.89 -1.60 -1.83", "O 1.68 -3.14 -1.13", "Hf 1.17 -1.02 -4.69", "Hf -2.74 2.08 -1.85", "Hf 1.33 2.40 -4.92", "Hf 0.47 4.31 -2.08", "Hf 3.49 2.36 -1.58", "O -1.90 -2.23 -3.13", "O 2.46 0.55 -4.87"]}, "run_times": ["the ground state of a slab in VASP, in PBEsol and then r²SCAN and then HSE06, with its answer to a field (112 atoms): 3,149 s on 16 vCPUs (AMD EPYC).", "a core hole of a slab in VASP, in PBEsol and then r²SCAN and then HSE06, 3 runs (112 atoms): 1,981 to 2,227 s each on 16 vCPUs (AMD EPYC)."]}